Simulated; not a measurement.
{"formula": "TiMoZn6", "space_group": "P4/mmm", "property": "optical response and colour of a metal", "method": {"name": "r²SCAN", "program": "dft", "known_error": "In our tests on 21 metals, its reflectance near 633 nm missed the measured one by 4 percentage points in the median, but by 19 to 28 in copper, TiN and AuAl₂, and in an earlier test by 38 in VN."}, "notes": ["The spectrum is that of independent particles, without local fields or spin–orbit coupling. The free electrons' damping isn't calculated, but taken as 0.1 eV. The transitions between bands are smeared by 0.1 eV, and their lifetimes, which would smooth peaks and dips, are left out.", "A reflectance is a flat surface's at normal incidence, and the colour is that of its mirror reflection in daylight. They and ε are means over polarisations. The film is free-standing and has that mean ε, and the sunlight is AM1.5G. The sphere is far smaller than the wavelength, and a value for a range is a mean over photon energy. The dip is the lowest clear local minimum from 390 to 750 nm, and its place is only rough.", "The lowest plasmon is taken as the first energy at which ε₁ rises through zero with an ε₂ under 2, or under 5 if that zero is sharp. The strongest peak of energy loss can lie far higher. Over 8 eV ε₁ often grazes zero, so the plasmon can be many eV wide, and another zero could have counted. Its energy hasn't been tested against measurement."], "caution": "The crystal's structure or ground state is in some doubt; see the notes after the results.", "values": {"unscreened_plasma_energy_of_free_electrons_eV": 3.92, "least_unscreened_plasma_energy_over_polarisations_eV": 3.28, "polarisation_of_plasmon_and_onset": "across c", "lowest_plasmon_eV": 15.0, "interband_onset_eV": null, "reflectance_percent": {"450 nm": 45, "550 nm": 44, "633 nm": 42, "650 nm": 43}, "permittivity_at_633_nm": {"ε1": 4.9, "ε2": 14}, "dip_in_reflectance": {"wavelength_nm": 600, "reflectance_percent": 42}, "interband_ε2": {"0.5 eV": 22, "0.75 eV": 23, "1 eV": 23, "1.25 eV": 19, "1.5 eV": 20, "2 eV": 13, "3 eV": 13, "5 eV": 15}, "colour_CIELAB": {"L*": 72, "a*": -2, "b*": -2, "C*": 3}, "sunlight_absorbed_by_an_opaque_piece_percent": 51, "daylight_through_a_10_nm_film_percent": 30, "width_of_hyperbolic_range_eV": 0.0, "absorption_of_a_small_sphere_in_water_um2_per_um3": {"400 to 700 nm": 14, "700 to 1350 nm": 6.8}, "mean_interband_ε2_from_800_to_2500_nm": 21}, "structure": {"cell": {"a": 3.827, "c": 7.768}, "sites": [["Ti", "1a", 0, 0, 0], ["Mo", "1b", 0, 0, 0.5], ["Zn", "1c", 0.5, 0.5, 0], ["Zn", "1d", 0.5, 0.5, 0.5], ["Zn", "4i", 0, 0.5, 0.2516]], "relaxed_in": "r²SCAN", "starting_structure": "a guess, made by putting other elements into another crystal's structure, and relaxing or resizing it with learned potentials"}, "ground_state": {"method": "r²SCAN", "program": "dft", "energy_above_hull_meV_per_atom": 0, "magnetic_order": "none", "kind_of_order_is_decided_in_this_method": false}, "notes_on_the_results": {"notes": ["The free electrons' plasma energy is 3.92 eV (4.2 across c and 3.3 along c). The plasmon is given for light polarised across c, where the crystal conducts best. That polarisation's ε₁ first rises through zero at 1.28 eV, but with an ε₂ of 16 that is too damped to count as a plasmon. The lowest zero that is sharp, or has little loss, is the plasmon at 15.00 eV.", "Up to 8 eV, the mean ε₂ of the transitions between bands has local peaks of 16 at 2.5 eV and 19 at 5.5 eV. For light polarised across c, the ε₂ of the transitions between bands is already over 1 at 0.3 eV, the lowest energy that is looked at, so no onset is given. A clear window, in which it stays under 1 just above the plasmon, is looked for only where the plasmon lies under 5 eV.", "At 633 nm, by axis, ε is 6.3 + 11i across c and 2.2 + 18i along c. Depending on the polarisation, it reflects 39% across c and 50% along c, a contrast of 11 points.", "Between 0.5 and 5 eV, a small sphere of it in water absorbs with its most prominent peak at 3.88 eV, where its cross-section for each volume is 27 μm² per μm³ and ε is 3.2 + 8.6i for the polarisation that absorbs most. The sphere's plasmon needs ε₁ near −3.5 and a small ε₂.", "From 0.60 eV to 1.27 eV, ε₁ is negative for one polarisation and positive for another, and that is the widest of several such stretches. But to count as hyperbolic it has to be larger in size than ε₂ in both, and no such range is 0.05 eV wide. Within that stretch it comes nearest at 0.73 eV, where ε is −12 + 29i across c and 8.9 + 21i along c.", "The remaining notes are on the crystal's structure and ground state.", "The magnetic order is undecided, since the lowest states are too close to rank with confidence."]}, "run_times": {"this_property": ["r²SCAN single point with independent-particle optics (8 atoms, 512 k-points, 97 bands, k·p interpolation between the k-points): 64 s on 4 vCPUs (AMD EPYC)."]}}